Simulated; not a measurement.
{"formula": "Mn2FeGe3", "space_group": "Cmmm", "property": "surface energy and work function", "of": {"face": "(0 1 0)", "terminations": ["Ge, with 2 Mn at 0.73 Å beneath it as cut", "FeGe, with Ge at 1.42 Å beneath it as cut"]}, "method": {"name": "r²SCAN on a slab", "program": "dft", "known_error": "In our r²SCAN tests on four faces of Fe and Ni, work functions were 0.25 to 1.0 eV too low, and Fe's mean surface energy matched measurement; other magnets' are untested."}, "notes": ["The slab was started in the crystal's magnetic order, and no other was tried at the face.", "The surface stress is rough: in our test on one face of a metal, it went from 0.8 to 1.9 N/m with the mesh and the thickness.", "The moments are sizes, for each element's outermost atoms, however deep those lie. Each is within a sphere whose radius is about 0.4 of its atom's shortest bond, so a change in that bond at the face changes the value by that alone.", "The cut breaks 9.7 Fe–Ge (2.49 Å), 9.7 Mn–Fe (2.50 Å), 9.7 Mn–Ge (2.50 Å) and 4.8 Ge–Ge (2.85 Å) bonds per nm², for the two new faces together.", "The slab's two sides differ, so its energy and stress are their means, and any pair of numbers is in the order of the terminations.", "The slab is bare and stoichiometric. A learned potential (PET-OMat) chose its cut and starting positions, from which r²SCAN relaxed it, with its middle held. A reconstruction may have been missed, and no other thickness was tried.", "The remaining notes are on the crystal's structure and ground state.", "r²SCAN puts the magnetic metals Cr, Fe and Co too low in energy beside many of their compounds, so one that has been made can seem unstable, most of all where that element is among its competing phases.", "r²SCAN can give a metal moments that are too large, or that the real one lacks, and can choose the wrong order."], "values": {"mean_surface_energy_J_per_m2": 1.43, "work_function_eV": [4.46, 4.54], "mean_tensile_surface_stress_averaged_over_directions_N_per_m": 0.0, "outer_atoms_move_out_from_slab_middle_A": [{"Ge": -0.06}, {"Fe": -0.04, "Ge": 0.04}], "moment_within_spheres_of_topmost_atoms_μB": [{"Mn": 3.06, "Fe": 2.08}, {"Mn": 2.54, "Fe": 2.51}], "their_moment_within_spheres_in_the_crystal_μB": [{"Mn": 2.44, "Fe": 1.88}, {"Mn": 2.44, "Fe": 1.88}]}, "structure": {"cell": {"a": 5.057, "b": 8.614, "c": 4.094}, "sites": [["Mn", "4e", 0.25, 0.25, 0], ["Fe", "2a", 0, 0, 0], ["Ge", "2b", 0.5, 0, 0], ["Ge", "4j", 0, 0.1654, 0.5]], "relaxed_in": "r²SCAN", "starting_structure": "a calculated one from the Open Quantum Materials Database", "slab": {"atoms": 18, "thickness_A": 12.9, "surface_cell": {"a": 4.09, "b": 5.06, "gamma": 90.0}}}, "ground_state": {"method": "r²SCAN", "program": "dft", "energy_above_hull_meV_per_atom": 54, "magnetic_order": "ferromagnetic"}, "notes_on_the_results": {"notes": ["Another cut of this face gives 1.43 J/m²."]}, "run_times": {"this_property": ["The learned potential PET-OMat, first guess at the structure, which DFT may not use (6 atoms): 10 s on 4 vCPUs (AMD EPYC).", "The learned potential PET-OMat, screening and relaxations of candidate slabs, 3 runs (at most 96 atoms): from 36 s (1 face) to 2.6 min (12 faces) on 16 vCPUs (AMD EPYC), summing to 3.8 min.", "r²SCAN relaxation in a fixed cell (18 atoms, 64 k-points, spin-polarised, cell with vacuum, 5 steps): 1.9 min on 4 vCPUs (Intel Xeon 6975P-C).", "r²SCAN relaxation in a fixed cell, 3 runs (spin-polarised, cell with vacuum, 5 steps): from 46 s (18 atoms, 72 k-points) to 2.0 min (36 atoms, 40 k-points) on 16 vCPUs, summing to 4.4 min.", "r²SCAN single point, 5 runs (spin-polarised): from 82 s (6 atoms, 1,936 k-points) to 9.4 min (18 atoms, 154 k-points, cell with vacuum) on 4 vCPUs, summing to 21 min.", "r²SCAN single point, 2 runs (36 atoms, 77 k-points, spin-polarised, cell with vacuum): 1.7 to 1.9 min each on 16 vCPUs (AMD EPYC).", "r²SCAN single point, 2 runs (12 atoms, spin-polarised): 4 s (1,232 k-points) and 5 s (1,155 k-points) on one H100 GPU.", "r²SCAN relaxation in a fixed cell, 2 runs (spin-polarised, cell with vacuum, 5 steps): 61 s (18 atoms, 72 k-points) and 2.1 min (36 atoms, 40 k-points) on 16 vCPUs (Intel Xeon).", "r²SCAN single point, 3 runs (spin-polarised): from 38 s (18 atoms, 154 k-points, cell with vacuum) to 2.1 min (36 atoms, 77 k-points, cell with vacuum) on 16 vCPUs, summing to 3.5 min.", "Together these used 6.5 vCPU-hours and 9 s of an H100.", "These runs were for 6 cuts of its faces together."]}}